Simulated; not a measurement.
{"formula": "YAl3N4", "space_group": "Cm", "property": "point defect", "of": {"defect": "interstitial Co"}, "method": {"name": "DD-RSH-CAM supercell at one k-point, with the atoms relaxed from where r²SCAN left them after a search in PBEsol, and corrected for its size", "program": "VASP 6.6.1, with our DFT code for the band gap and the permittivities, and pydefect 0.10.1 for the correction", "known_error": "Only four levels of V to Ni in semiconductors were checked, which were 0.5 eV from measured ones on average and up to 1.2; those tests had no relaxation in the hybrid. This method failed a later check on impurities of many sorts, though it would have passed without the cases in Ge. It missed 6 of 24 measured levels, and we allowed at most a fifth. With each missed one put at a band edge, it was off by 19% of the gap on average, and a guess of mid-gap by 28%. That leaves out 82 more, which it hadn't settled or hadn't been run for. Of the 17 in hosts other than Ge it missed 3, and was off by 14%, against that guess's 25%."}, "notes": ["Charges from +3 to −3 were calculated, in a supercell of 72 atoms whose images lie 9.8 Å apart. There, at one mean-value k-point, away from Γ, VASP relaxed 84 defect structures with PBEsol, and then, with r²SCAN, the best at each charge that the defect held. A relaxation stops, often at its first step in the second functional, once it is predicted to gain under 4 meV more in the first or 8 meV in the second, and that gain is counted. One that runs out of steps may have up to 50 meV left. The size correction (after Kumagai and Oba) uses a static permittivity of 9.6 to 11.5 by axis.", "VASP then relaxed the perfect cell and eight of the defect's structures in DD-RSH-CAM, on the same lattice. The perfect cell's atoms moved by up to 0.01 Å, which gained 0.05 eV, and the defect's structures were given the same moves beforehand. The valence-band top is the perfect cell's highest level, moved by r²SCAN's step from its k-point to the true top. The gap of 4.30 eV is DD-RSH-CAM's by our DFT code on r²SCAN's structure, plus the 0.05 eV by which relaxing widened it at the cell's k-point. DD-RSH-CAM's share of exact exchange falls from 100% at short range to 20% at long range, which is the inverse of the crystal's electronic permittivity, and is half way between at 0.4 Å.", "Only its likeliest places were calculated, so a lower one may have been missed.", "The remaining notes are on the crystal's structure and ground state.", "The gap in r²SCAN is typically 20 to 30% too narrow, by our tests."], "caution": "Some of these results are doubtful; see the notes after them.", "structure": {"cell": {"a": 11.845, "b": 3.27, "c": 5.734, "beta": 118.32}, "sites": [["Y", "2a", 0, 0, 0], ["Al", "2a", 0.236, 0, 0.8851], ["Al", "2a", 0.4981, 0, 0.4855], ["Al", "2a", 0.7509, 0, 0.4139], ["N", "2a", 0.0531, 0, 0.6809], ["N", "2a", 0.3038, 0, 0.2897], ["N", "2a", 0.5733, 0, 0.2668], ["N", "2a", 0.7878, 0, 0.784]], "relaxed_in": "r²SCAN", "starting_structure": "an ordered model of a disordered alloy, made by putting other elements into a structure from the Materials Project or the Crystallography Open Database and relaxing it with the learned potential PET-OMat"}, "values": {"stable_charges": null, "transition_levels": null}, "ground_state": {"method": "r²SCAN", "program": "our DFT code", "energy_above_hull_meV_per_atom": 276, "magnetic_order": "none"}, "notes_on_the_results": {"notes": ["The defect's levels aren't settled, since at a charge of −3 the whole cell rearranged. Started from the same rearrangement, the perfect supercell gains nothing that matters in PBEsol, so the rearrangement is the defect's own, and reaches too far for this cell. The study goes on without counting those runs of the defect, so none of the numbers below is settled.", "Its levels in DD-RSH-CAM aren't settled, since not every run finished soundly.", "Counting from the valence-band top, the study from r²SCAN's energies, in HSE06's gap of 3.7 eV, has (+3/+2) at 1.09 eV; (+2/+1) at 1.85 eV; (+1/0) at 2.22 eV; (0/−1) at 3.03 eV; (−1/−2) at 3.55 eV. That puts (+3/+2) 2.61 eV, (+2/+1) 1.86 eV, (+1/0) 1.49 eV, (0/−1) 0.68 eV and (−1/−2) 0.16 eV below HSE06's conduction-band bottom.", "These further numbers aren't settled. A state at a charge of −2 isn't counted, since in the hybrid even the atoms far from the defect moved a long way. Another state at a charge of −3 isn't counted, since the whole cell rearranged before the hybrid's own relaxation. If they are counted, then by DD-RSH-CAM's own states, at +3, +2, +1, 0, −1, −2 and −3, (+3/+2) lies 0.66 eV above the valence-band top, (+2/+1) lies 1.99 eV above the valence-band top, (+1/0) lies 0.96 eV below the conduction-band bottom, (0/−2) lies 0.92 eV below the conduction-band bottom and the uncounted state at a charge of −3 misses being stable by 1.40 eV.", "No functional gave this defect settled charges or levels, so there are none to compare."]}, "run_times": {"this_property": ["Our DFT code, r²SCAN DFPT permittivity and Born charges with their ground state (8 atoms, 96 k-points, further k-points of its own for the field's response): 7 s on 16 vCPUs (AMD EPYC).", "Our DFT code, RPA@r²SCAN dielectric matrix at one q-point with its ground state (8 atoms, 6 k-points, 877 empty bands, 150 eV screening cutoff): 14 s on 4 vCPUs (AMD EPYC).", "Our DFT code, DD-RSH-CAM single point (8 atoms, 108 k-points): 27 s on 16 vCPUs (AMD EPYC).", "Our DFT code, DD-RSH-CAM's screened stand-in single point with band energies (8 atoms, 108 k-points, bands at 3 k-points): 41 s on 16 vCPUs (AMD EPYC).", "Our DFT code, r²SCAN single point (8 atoms, 96 k-points): 4 s on 4 vCPUs (AMD EPYC).", "Our DFT code, HSE06 single point with band energies (8 atoms, 108 k-points, bands at 3 k-points): 39 s on 16 vCPUs (AMD EPYC).", "Our DFT code, r²SCAN single point with band energies (8 atoms, 225 k-points, bands at 4 k-points): 8 s on 4 vCPUs (AMD EPYC).", "Our DFT code, r²SCAN DFPT Γ-point phonons, permittivity and Born charges with their ground state (8 atoms, 96 k-points, further k-points of its own for the field's response): 10 s on 16 vCPUs (AMD EPYC).", "pydefect, finite-size charge corrections, 95 runs: 2 to 4 s each on 4 vCPUs (AMD EPYC), summing to 4.0 min.", "Its runs, timed or not, include those on the perfect crystal, and the semilocal search for the defect's structures."]}}